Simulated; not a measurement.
{"formula": "Rb4RhO4", "space_group": "I4/m", "property": "refractive index and optical absorption", "method": {"name": "r²SCAN by independent particles, moved to HSE06's gap, without excitons, local fields, phonons or spin–orbit coupling", "program": "dft", "known_error": "We have no test on magnets, and in our tests on 54 other crystals with direct gaps over 1.2 eV, it missed the refractive index measured below the gap by 3% on average."}, "notes": ["The onsets share the error of HSE06's gap. In our one test on a magnet of a 4d or 5d metal HSE06's gap was about 2 eV wider than the measured one, and in 44 magnetic insulators of 3d metals it missed by 0.7 eV on average.", "The remaining notes are on the crystal's structure and ground state.", "r²SCAN can choose the wrong magnetic order, or give one to a crystal that really has none."], "caution": "Some of these results are doubtful; see the notes after them.", "structure": {"cell": {"a": 8.199, "c": 5.6}, "sites": [["Rb", "8h", 0.2061, 0.4039, 0], ["Rh", "2a", 0, 0, 0], ["O", "8h", 0.0705, 0.777, 0]], "relaxed_in": "r²SCAN", "starting_structure": "a calculated one from the Alexandria database"}, "values": {"refractive_index_at_long_wavelengths": 1.94, "electronic_permittivity": 3.76, "refractive_index_at_589_nm": 2.06, "refractive_index_at_589_nm_by_polarisation": {"across c": 2.2, "along c": 1.76}, "birefringence_at_long_wavelengths": 0.332, "birefringence_at_589_nm": 0.434, "abbe_number": null, "onset_of_direct_absorption_at_1_per_μm_eV": 2.7, "onset_above_band_gap_eV": 0.04, "onset_of_direct_absorption_at_10_per_μm_eV": 3.15, "direct_absorption_at_589_nm_per_μm": 0, "efficiency_of_an_ideal_solar_cell_0.5_μm_thick_by_direct_absorption_percent": 4.0}, "ground_state": {"method": "r²SCAN", "program": "dft", "energy_above_hull_meV_per_atom": 0, "magnetic_order": "antiferromagnetic"}, "notes_on_the_results": {"notes": ["Every transition is moved up by 1.40 eV, which makes the least direct gap 2.69 eV, as in HSE06. The band gap in HSE06 is 2.66 eV, and without phonons nothing is absorbed between the two.", "The transition across r²SCAN's least direct gap is forbidden or nearly so: its Kane energy 2|p|²/m is under 0.01 eV. The first transition at that point whose mean Kane energy is 1 eV or more lies 1.95 eV higher.", "Some polarisation reaches 1 per μm at 2.69 eV, and each has done so by 3.12 eV. But they don't all reach it at once until 3.56 eV. By axis, it is first reached at 2.70 eV across c and 3.11 eV along c.", "Up to 10 eV, the mean ε₂, smoothed by 0.1 eV, has 6 peaks, of which the lowest in energy and the most prominent are 7.2 at 3.5 eV, 4.7 at 4.5 eV, 4.0 at 6.6 eV and 5.0 at 7.9 eV.", "The mean index rises by 0.1390 from 656 to 486 nm, for an Abbe number of 7.7, which doesn't count, since the crystal absorbs at or near those wavelengths.", "Sunlight (AM1.5G) offers 4.3 mA/cm² above the band gap of 2.66 eV, of which a film 500 nm thick on a mirror, with no reflection at its front, absorbs 1.9. With only the radiative loss of a perfect absorber with that gap, a film's efficiency would be 4.0%. That is as uncertain as the absorption near the edge.", "The shift exceeds the gap that it corrects, so the strength of the absorption near the edge is uncertain. Where that absorption is strong, the index is uncertain too, even at long wavelengths. In a magnet one shift for all transitions is crude, and those within an ion's own shell, which colour many such crystals, are missing.", "The order of its spins splits polarisations that the given structure makes alike, so the spread of the onsets is unsure, and the birefringence may owe something to that order.", "The remaining notes are on the crystal's structure and ground state.", "Without a U, the gap in r²SCAN of a compound with moments on an open d shell can be several times too narrow.", "The ground state leaves out spin–orbit coupling, which is strong on Rh, and can change or remove the moments, and with them the order and any gap."]}, "run_times": {"this_property": ["HSE06 single point with band energies (18 atoms, 24 k-points, bands at 5 k-points, spin-polarised): 45 s on 16 vCPUs (AMD EPYC).", "r²SCAN single point with independent-particle optics (18 atoms, 128 k-points, 32-point k-mesh for the optics, 159 bands, k·p interpolation between the k-points, spin-polarised): 56 s on 16 vCPUs (AMD EPYC).", "r²SCAN single point with independent-particle optics (18 atoms, 128 k-points, 1 k-point for the optics, 36 empty bands, spin-polarised): 50 s on 16 vCPUs (AMD EPYC).", "Together these used 40 vCPU-minutes."]}}